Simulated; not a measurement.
{"formula": "ZnSnP2", "space_group": "I-42d", "property": "the optical frequencies, with the atoms that move in each", "method": {"name": "lattice dynamics at Γ, starting from the crystal as relaxed in r²SCAN0", "program": "our DFT code", "run_in": "r²SCAN0", "as_run": ["Our DFT code calculated the vibrations at Γ by perturbation theory in r²SCAN0, for the relaxed crystal. The force constants come from a coarser k-mesh than usual, and are corrected by the change that r²SCAN shows between the two."], "in_general": "The harmonic frequencies at the zone centre of the primitive cell are calculated in the ground state's own method and magnetic order, for a metal or an insulator. They leave out the longitudinal shift, anharmonicity and the rest of the zone, so they can't show that a crystal is stable. Against 15 or more crystals' measurements, r²SCAN's and HSE06's highest frequency was typically 2 or 3% off, more if soft. Our DFT code gives the force constants, or VASP the forces on displaced atoms, from which our own scripts take them. The scripts impose the crystal's symmetry and the acoustic sum rule, and find the modes."}, "notes": ["Our DFT code calculated the vibrations at Γ by perturbation theory in r²SCAN0, for the relaxed crystal. The force constants come from a coarser k-mesh than usual, and are corrected by the change that r²SCAN shows between the two."], "structure": {"cell": {"a": 5.639, "c": 11.28}, "sites": [["Zn", "4a", 0, 0, 0], ["Sn", "4b", 0, 0, 0.5], ["P", "8d", 0.2322, 0.25, 0.125]], "relaxed_in": "r²SCAN0", "starting_structure": "a calculated one from the Materials Project"}, "values": {"lowest_optical_vibration_at_Γ_in_cm⁻¹": 90, "highest_vibration_at_Γ_without_the_longitudinal_shift_in_cm⁻¹": 372}, "notes_on_the_results": {"notes": ["Optical vibrations at Γ in cm⁻¹, each with the element that has the largest share of its kinetic energy: 90 (×2, 46% Sn), 106 (53% Zn), 109 (46% Sn), 123 (×2, 45% Zn), 180 (×2, 66% Zn), 209 (52% Zn), 311 (100% P), 317 (×2, 80% P), 318 (100% P), 323 (74% P), 337 (×2, 80% P), 354 (100% P), 354 (×2, 86% P), 368 (90% P), 372 (89% P). In a polar crystal these are the transverse frequencies.", "Each element's frequency in cm⁻¹, if one of its atoms moved in every primitive cell, all in step, with the other atoms held, as a root mean square over sites and directions: Zn 170, Sn 171 and P 318. The root mean square of all the frequencies at Γ, with the three acoustic ones as zero, is 255 cm⁻¹."]}, "run_times": {"this_calculation": ["Our DFT code, r²SCAN0 DFPT Γ-point phonons with their ground state (8 atoms, 32 k-points): 8.6 min on 16 vCPUs (Intel Xeon).", "Our DFT code, r²SCAN DFPT Γ-point phonons with their ground state (8 atoms, 32 k-points): 89 s on 4 vCPUs (AMD EPYC).", "Our DFT code, r²SCAN DFPT Γ-point phonons with their ground state (8 atoms, 147 k-points): 3.2 min on 16 vCPUs (Intel Xeon).", "Together these used 3.2 vCPU-hours."]}}